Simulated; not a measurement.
{"formula": "MnSiN2", "space_group": "Pna2_1", "property": "vacancy", "of": {"defect": "Mn vacancy", "charge": 0}, "method": {"name": "r²SCAN supercell, relaxed in a fixed cell", "program": "dft", "known_error": "In 25 pure metals the vacancy's energy was 0.3 eV from the measured one on average and up to 1.1 eV off, and five vacancies other than O's in compounds with a gap were 0.2 to 1.1 eV too low; no alloy or metallic compound was checked, and of magnetic compounds only two oxides, whose O vacancies were 0.3 and 0.9 eV too high."}, "notes": ["It is in an antiferromagnetic supercell of 128 atoms that repeats every 12.0 Å.", "In the compound the chemical potential of Mn is at most its element's, and wherever it is lower, the vacancy costs less by as much.", "Only the neutral defect was calculated, though in a crystal with a gap a charged one may cost less.", "The remaining notes are on the crystal's structure and ground state.", "A real form can lie above another if it is made at high pressure or temperature. DFT can also misrank two forms, as r²SCAN puts rutile above anatase, and hcp Co above bcc.", "r²SCAN can choose the wrong magnetic order, or give one to a crystal that really has none."], "caution": "Some of these results are doubtful; see the notes after them.", "values": {"formation_energy_with_its_atom_put_in_its_element_eV": 3.5, "the_same_with_no_atom_moved_eV": 4.46, "element_as": "antiferromagnetic δ-Mn (space group Im-3m, lower in r²SCAN than its usual form)", "change_of_net_moment_muB": null}, "structure": {"cell": {"a": 5.234, "b": 6.446, "c": 5.074}, "sites": [["Mn", "4a", 0.077, 0.1252, 0], ["Si", "4a", 0.0692, 0.6249, 0.0028], ["N", "4a", 0.0511, 0.5926, 0.3441], ["N", "4a", 0.1112, 0.1579, 0.413]], "relaxed_in": "r²SCAN", "starting_structure": "a measured one from the Crystallography Open Database"}, "ground_state": {"method": "r²SCAN", "program": "dft", "energy_above_hull_meV_per_atom": 7, "magnetic_order": "antiferromagnetic"}, "notes_on_the_results": {"notes": ["Relaxing moves the nearest atoms: 4 N by 0.07 to 0.54 Å outwards. The distances that shorten by 0.4 Å or more, to under 3.6 Å, are 1 Mn–N from 2.99 to 2.12 Å and 1 N–N from 3.45 to 3.01 Å.", "It has a net moment of 5.21 μB. This cell's electrons don't divide between the spins in whole numbers, as a lone defect's would, so its moment is unsure. The crystal's gap in r²SCAN is 2.48 eV, and the vacancy leaves 1.0 empty states in it, about 0.6 eV above the valence band, and 2.0 empty states in it, about 1.9 eV above the valence band, and 1.0 holes in the valence band or near it. Further empty levels lie down to about 0.2 eV under the conduction band.", "Many real oxides, nitrides and halides trap a hole on one or two anions beside a cation's vacancy, and a functional without exact exchange tends to spread it. So such a vacancy's empty levels may lie much deeper in the gap, and nothing here shows that it is a shallow acceptor.", "A learned potential (PET-OMat) gave DFT its first guess, and found no other low minimum by pushing the atoms around this vacancy. From the undistorted crystal, DFT reached the same energy. Eight further starting structures for DFT had a new bond between two of the vacancy's anions, or one anion moved into the empty site. Those gave no clearly lower form. Also relaxed: the same site from a starting structure with an anion in the empty site, 5.59 eV higher (its largest move is N's 3.04 Å and its shortest new contact is N–N at 1.37 Å).", "The remaining notes are on the crystal's structure and ground state.", "The crystal lies 7 meV per atom above another structure of this formula, one from our own calculations in space group I-42d.", "Without a U, the gap in r²SCAN of a compound with moments on an open d shell can be several times too narrow."]}, "run_times": {"this_property": ["The learned potential PET-OMat, relaxations of a supercell with a vacancy (127 atoms, 1 defect position): 93 s on 16 vCPUs (AMD EPYC).", "r²SCAN relaxation in a fixed cell, 11 runs (4 k-points, spin-polarised): from 66 s (128 atoms, 5 steps) to 8.6 min (127 atoms, 15 steps) on 16 vCPUs, summing to 45 min.", "r²SCAN single point, 12 runs (spin-polarised): from 14 s (16 atoms, 128 k-points) to 3.7 min (127 atoms, 16 k-points) on 16 vCPUs, summing to 14 min.", "r²SCAN single point (16 atoms, 32 k-points, spin-polarised): 12 s on 4 vCPUs (Intel Xeon).", "Together these used 16 vCPU-hours.", "Its runs, timed or not, include those on the perfect crystal, but not any shared ones behind its element's energy."]}}